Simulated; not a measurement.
{"formula": "ScTaO4", "space_group": "Pnc2", "property": "second-order optical susceptibility", "method": {"name": "r²SCAN perturbation theory to third order, for the electrons at low frequency with the ions held", "program": "The DFT code, with our own scripts for the figures over directions", "known_error": "In our tests on 17 crystals with gaps over 1.5 eV in r²SCAN, a main entry was typically 15% from the one measured with infrared light and at worst 3 times it, in NaNO₂, and small entries were far rougher."}, "notes": ["The response has local fields but no excitons, and keeps r²SCAN's own gap, which is about 4.2 eV on its k-mesh, though a mesh can miss the band edges.", "d is half of χ⁽²⁾, in Voigt's notation with x, y and z along a, b and c. Symmetry, and Kleinman's at low frequency, gives the entries that aren't listed, and all change sign in the inverted crystal.", "A powder's d is Kurtz and Perry's root mean square over orientations, which ignores phase matching. The largest d is a size, without its sign.", "The values leave out spin–orbit coupling.", "The remaining notes are on the crystal's structure and ground state.", "In a wide-gap oxide of Ti, V, Nb, Ta, Mo or W, the gap in r²SCAN is typically 0 to 15% below the measured edge of absorption, by our tests."], "values": {"powder_d_pm_per_V": 2.68, "largest_d_with_pump_and_harmonic_polarised_alike_pm_per_V": 3.6, "light_polarised_for_that_d": "at θ = 50° from z and φ = 90° from x", "d_pm_per_V": {"d32": -2.77, "d31": -2.02, "d33": -1.74}, "refractive_indices_for_light_polarised": {"along a": 2.204, "along b": 2.195, "along c": 2.127}, "miller_ratio_pm_per_V": 0.052}, "structure": {"cell": {"a": 5.141, "b": 4.781, "c": 5.686}, "sites": [["Sc", "2a", 0, 0, 0], ["Ta", "2b", 0.5, 0, 0.354], ["O", "4c", 0.1862, 0.212, 0.2857], ["O", "4c", 0.342, 0.738, 0.5638]], "relaxed_in": "r²SCAN", "starting_structure": "a calculated one from the Alexandria database"}, "ground_state": {"method": "r²SCAN", "program": "dft", "energy_above_hull_meV_per_atom": 17, "magnetic_order": "none"}, "notes_on_the_results": {"notes": ["Miller's ratio is the powder's d over the cube of the mean linear susceptibility. The run bounds its own numerical error at 0.01 pm/V in an entry of d.", "The remaining notes are on the crystal's structure and ground state.", "The crystal lies 17 meV per atom above another structure of this formula, one from the Materials Project in space group P2/c."]}, "run_times": {"this_property": ["r²SCAN DFPT Raman tensors and χ⁽²⁾ with their ground state (12 atoms, 36 k-points, 80-point k-mesh for the density and further k-points of its own for the field's response): 34 s on 16 vCPUs (AMD EPYC)."]}}